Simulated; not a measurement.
{"series": "Co in place of Si at the interfaces of CoSi2 (fluorite)", "what_changes": "the other material or the faces that meet", "about": "These values are gathered from the members' own records, and the series may have further members that aren't given here. A pair of members is compared in the methods that have both. The methods disagree on it if two put it in opposite orders, each by more than any stated margin, and it's otherwise too close to tell if one is within that margin. Signs are counted likewise. A percentage is null where the mean size is within the margin. Agreement between methods doesn't show that they're right.", "quantities": [{"quantity": "segregation energy, in eV: the guest's lowest form at the interface less its lowest in the bulk, so negative where it's bound", "methods_and_checks": [{"for": ["coincidence interface of Si-terminated CoSi2(111) with two sheets of graphene"], "about": "r²SCAN+rVV10 relaxations, from a learned potential's search, with the other methods as single points on those structures, scaled to their own lattices. They're at 0 K, with one guest in a small periodic cell. A guest is kept to its named sort of site, in the bulk too, though it may prefer another. In our tests on 6 cases at interfaces, twice the area moved the lowest segregation energy by 0.04 eV on average (8% of the mean size, and at most 0.11 eV), and the change in the work of separation by 0.07 eV on average (8% of the mean size, and at most 0.18 eV). Harder searches on other potentials found a form over 0.05 eV lower, in the bulk or at the interface, in none of 20 random cases, and on the faces in 4 of 20. None of those tests had a compound wire or SiO2. Too few measurements could be compared to pass or fail our segregation energies at interfaces. Against the only one, a loosely measured enthalpy at Al's interface with Al₂O₃, r²SCAN bound the guest too weakly, by 57% of the measured size."}, {"for": ["coincidence interface of Si-terminated CoSi2(111) with Si-terminated 3C-SiC(111)", "coincidence interface of Si-terminated CoSi2(111) with β-Si3N4(0001)", "coincidence interface of Si-terminated CoSi2(111) with N-terminated WC-type TaN(0001)", "coincidence interface of Si-terminated CoSi2(111) with N-terminated wurtzite AlN(000-1)", "coincidence interface of Si-terminated CoSi2(111) with Ru(0001)", "coincidence interface of Si-terminated CoSi2(111) with Ta-terminated WC-type TaN(0001)", "coincidence interface of Si-terminated CoSi2(111) with bcc Ta(110)", "coincidence interface of Si-terminated CoSi2(111) with Ti(0001)"], "about": "r²SCAN relaxations, from a learned potential's search, with the other methods as single points on those structures, scaled to their own lattices. They're at 0 K, with one guest in a small periodic cell. A guest is kept to its named sort of site, in the bulk too, though it may prefer another. In our tests on 6 cases at interfaces, twice the area moved the lowest segregation energy by 0.04 eV on average (8% of the mean size, and at most 0.11 eV), and the change in the work of separation by 0.07 eV on average (8% of the mean size, and at most 0.18 eV). Harder searches on other potentials found a form over 0.05 eV lower, in the bulk or at the interface, in none of 20 random cases, and on the faces in 4 of 20. None of those tests had a compound wire or SiO2. Too few measurements could be compared to pass or fail our segregation energies at interfaces. Against the only one, a loosely measured enthalpy at Al's interface with Al₂O₃, r²SCAN bound the guest too weakly, by 57% of the measured size."}], "members": [{"member": "coincidence interface of Si-terminated CoSi2(111) with two sheets of graphene", "r²SCAN+rVV10": -0.92, "rev-vdW-DF2": -0.85, "RPBE+D4": -1.42}, {"member": "coincidence interface of Si-terminated CoSi2(111) with Si-terminated 3C-SiC(111)", "r²SCAN": -0.29, "PBEsol": -0.18, "RPBE": -0.21}, {"member": "coincidence interface of Si-terminated CoSi2(111) with β-Si3N4(0001)", "note": "This cell is only 7.5 Å wide, so its energies depend on the coverage. ", "r²SCAN": -0.03, "PBEsol": -0.44, "RPBE": -0.27}, {"member": "coincidence interface of Si-terminated CoSi2(111) with N-terminated WC-type TaN(0001)", "r²SCAN": -0.46, "PBEsol": -0.55, "RPBE": -0.54}, {"member": "coincidence interface of Si-terminated CoSi2(111) with N-terminated wurtzite AlN(000-1)", "r²SCAN": -0.86, "PBEsol": -0.69, "RPBE": -0.88}, {"member": "coincidence interface of Si-terminated CoSi2(111) with Ru(0001)", "r²SCAN": -0.16, "PBEsol": -0.55, "RPBE": -0.44}, {"member": "coincidence interface of Si-terminated CoSi2(111) with Ta-terminated WC-type TaN(0001)", "r²SCAN": -0.34, "PBEsol": -0.84, "RPBE": -0.63}, {"member": "coincidence interface of Si-terminated CoSi2(111) with bcc Ta(110)", "r²SCAN": -0.87, "PBEsol": -1.32, "RPBE": -1.02}, {"member": "coincidence interface of Si-terminated CoSi2(111) with Ti(0001)", "note": "In r²SCAN, at the interface, the cell without the guest is magnetic, which may be an artefact.", "r²SCAN": -0.27, "PBEsol": -0.23, "RPBE": -0.19}], "agreement": {"margin": 0.05, "PBEsol against r²SCAN": {"on_each_member's_sign": {"agree": 7, "disagree": 0, "too_close_to_tell": 1}, "on_each_pair's_order": {"agree": 18, "disagree": 6, "too_close_to_tell": 4}, "mean_difference": -0.19, "mean_absolute_difference_as_percent_of_the_mean_size": 65.9, "mean_absolute_difference_in_changes_between_members_as_percent_of_their_mean_size": 91.4}, "RPBE against r²SCAN": {"on_each_member's_sign": {"agree": 7, "disagree": 0, "too_close_to_tell": 1}, "on_each_pair's_order": {"agree": 20, "disagree": 5, "too_close_to_tell": 3}, "mean_difference": -0.113, "mean_absolute_difference_as_percent_of_the_mean_size": 37.2, "mean_absolute_difference_in_changes_between_members_as_percent_of_their_mean_size": 51.2}}}, {"quantity": "change in the ideal work of separation, in eV for each guest, when the interface is parted into two free faces, with the guest on the face of the wire", "methods_and_checks": [{"for": ["coincidence interface of Si-terminated CoSi2(111) with two sheets of graphene"], "about": "r²SCAN+rVV10 relaxations, from a learned potential's search, with the other methods as single points on those structures, scaled to their own lattices. They're at 0 K, with one guest in a small periodic cell. A guest is kept to its named sort of site, in the bulk too, though it may prefer another. In our tests on 6 cases at interfaces, twice the area moved the lowest segregation energy by 0.04 eV on average (8% of the mean size, and at most 0.11 eV), and the change in the work of separation by 0.07 eV on average (8% of the mean size, and at most 0.18 eV). Harder searches on other potentials found a form over 0.05 eV lower, in the bulk or at the interface, in none of 20 random cases, and on the faces in 4 of 20. None of those tests had a compound wire or SiO2. This sort missed its lab check, of the sign of a guest's effect on adhesion. With the guest in the lowest form that counted on either face, r²SCAN (in some cases r²SCAN+rVV10) had the right sign in 12 of 13 cases where it lowers a measured adhesion, and in 6 of 11 where it raises one (3 of 11 before we found values on oxides' faces unsound, and stopped counting them). With the guest kept on the wire's face those were 9 of 13 and 9 of 11. Most of the measurements are loose, and a bare face can be far more reactive than a real one."}, {"for": ["coincidence interface of Si-terminated CoSi2(111) with Si-terminated 3C-SiC(111)", "coincidence interface of Si-terminated CoSi2(111) with β-Si3N4(0001)", "coincidence interface of Si-terminated CoSi2(111) with N-terminated WC-type TaN(0001)", "coincidence interface of Si-terminated CoSi2(111) with N-terminated wurtzite AlN(000-1)", "coincidence interface of Si-terminated CoSi2(111) with Ru(0001)", "coincidence interface of Si-terminated CoSi2(111) with Ta-terminated WC-type TaN(0001)", "coincidence interface of Si-terminated CoSi2(111) with bcc Ta(110)", "coincidence interface of Si-terminated CoSi2(111) with Ti(0001)"], "about": "r²SCAN relaxations, from a learned potential's search, with the other methods as single points on those structures, scaled to their own lattices. They're at 0 K, with one guest in a small periodic cell. A guest is kept to its named sort of site, in the bulk too, though it may prefer another. In our tests on 6 cases at interfaces, twice the area moved the lowest segregation energy by 0.04 eV on average (8% of the mean size, and at most 0.11 eV), and the change in the work of separation by 0.07 eV on average (8% of the mean size, and at most 0.18 eV). Harder searches on other potentials found a form over 0.05 eV lower, in the bulk or at the interface, in none of 20 random cases, and on the faces in 4 of 20. None of those tests had a compound wire or SiO2. This sort missed its lab check, of the sign of a guest's effect on adhesion. With the guest in the lowest form that counted on either face, r²SCAN (in some cases r²SCAN+rVV10) had the right sign in 12 of 13 cases where it lowers a measured adhesion, and in 6 of 11 where it raises one (3 of 11 before we found values on oxides' faces unsound, and stopped counting them). With the guest kept on the wire's face those were 9 of 13 and 9 of 11. Most of the measurements are loose, and a bare face can be far more reactive than a real one."}], "members": [{"member": "coincidence interface of Si-terminated CoSi2(111) with two sheets of graphene", "r²SCAN+rVV10": -0.03, "rev-vdW-DF2": -0.05, "RPBE+D4": -0.05}, {"member": "coincidence interface of Si-terminated CoSi2(111) with Si-terminated 3C-SiC(111)", "r²SCAN": -0.71, "PBEsol": -1.13, "RPBE": -0.94}, {"member": "coincidence interface of Si-terminated CoSi2(111) with β-Si3N4(0001)", "note": "This cell is only 7.5 Å wide, so its energies depend on the coverage. So its faces are metastable, and the value of a guest that disturbs them is unsure by up to about 0.8 eV. ", "r²SCAN": -0.83, "PBEsol": -0.77, "RPBE": -0.78}, {"member": "coincidence interface of Si-terminated CoSi2(111) with N-terminated WC-type TaN(0001)", "note": "The clean CoSi2 parts more easily within itself, so this isn't where the joint would break, and its own atoms may also gain by staying on the other face. So its faces are metastable, and the value of a guest that disturbs them is unsure by up to about 1.6 eV.", "r²SCAN": -0.49, "PBEsol": -0.71, "RPBE": -0.55}, {"member": "coincidence interface of Si-terminated CoSi2(111) with N-terminated wurtzite AlN(000-1)", "r²SCAN": -0.18, "PBEsol": -0.65, "RPBE": -0.3}, {"member": "coincidence interface of Si-terminated CoSi2(111) with Ru(0001)", "note": "The clean CoSi2 parts more easily within itself, so this isn't where the joint would break, and its own atoms may also gain by staying on the other face.", "r²SCAN": -0.78, "PBEsol": -0.7, "RPBE": -0.65}, {"member": "coincidence interface of Si-terminated CoSi2(111) with Ta-terminated WC-type TaN(0001)", "note": "The clean CoSi2 parts more easily within itself, so this isn't where the joint would break, and its own atoms may also gain by staying on the other face.", "r²SCAN": -0.6, "PBEsol": -0.42, "RPBE": -0.46}, {"member": "coincidence interface of Si-terminated CoSi2(111) with bcc Ta(110)", "note": "The clean CoSi2 parts more easily within itself, so this isn't where the joint would break, and its own atoms may also gain by staying on the other face.", "r²SCAN": -0.12, "PBEsol": 0.01, "RPBE": -0.12}, {"member": "coincidence interface of Si-terminated CoSi2(111) with Ti(0001)", "r²SCAN": -0.66, "PBEsol": -1.03, "RPBE": -0.9}], "agreement": {"margin": 0.05, "PBEsol against r²SCAN": {"on_each_member's_sign": {"agree": 7, "disagree": 0, "too_close_to_tell": 1}, "on_each_pair's_order": {"agree": 18, "disagree": 6, "too_close_to_tell": 4}, "mean_difference": -0.129, "mean_absolute_difference_as_percent_of_the_mean_size": 44.2, "mean_absolute_difference_in_changes_between_members_as_percent_of_their_mean_size": 102.8}, "RPBE against r²SCAN": {"on_each_member's_sign": {"agree": 8, "disagree": 0}, "on_each_pair's_order": {"agree": 21, "disagree": 5, "too_close_to_tell": 2}, "mean_difference": -0.0413, "mean_absolute_difference_as_percent_of_the_mean_size": 22.2, "mean_absolute_difference_in_changes_between_members_as_percent_of_their_mean_size": 57.9}}}]}